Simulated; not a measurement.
{"material": "amorphous SiO₂/largely crystalline HfO₂ with an oxide layer of 75% Y and 25% Gd", "family": "dipole layers between amorphous silica and largely crystalline hafnia", "design": {"dopant": "Y", "codopant": "Gd", "share": 25}, "added_cations_1e14_per_cm2": {"Gd": 1.81, "Y": 5.44}, "method": "Learned potentials made this structure. NEP89 quenched the two films, and PET-MAD relaxed them, and then, with every mass set to 25 u, melted the middle of the stack at 5000 K, held it at 3200 K for 4.5 ps, cooled it to 1400 K in 9 ps and then to 100 K, and relaxed it. r²SCAN in VASP at 420 eV (PAW, Γ point, dipole correction) then relaxed it for up to 12 steps, towards 0.12 eV/Å. Atoms tagged 0 stayed where the potentials put them, and those tagged 2 moved as one body. A threshold shift is the vacuum step of a blank, which is the same stack with a layer of HfO₂, less this stack's. The learned potential is poor for open 4f shells, so it melted Y in place of Gd, and only the DFT relaxation tells the two apart. There Gd is trivalent, with its 4f electrons held in the core, so their levels are left out of the gap. Our DFT code has no PAW file of Eu, Gd or Yb with 4f in the core, so VASP calculated these cells. The undoped ones are our DFT code's.", "check_against_measurements": "This method missed its check: for six elements, differences between mean shifts were 0.32 V off, where 0.25 was allowed and predicting no change gives 0.44. That supports a large change's direction, and not its size. The other quantities are unchecked. Measured with Gd alone, in other stacks: about −0.35 V from a cap of unknown dose, though +0.11 V without the gate's silicon overlayer (Caraveo-Frescas et al., Applied Physics Letters, 2012). Measured with Y alone, in other stacks: −0.14 V for 0.1 nm of its oxide, and −0.22 V for 0.7 nm (Zheng et al., IEEE Transactions on Electron Devices, 2022).", "limits": "There is no silicon channel, gate metal or fixed charge, and the layer was put at the interface by hand. The potentials have no explicit long-range electrostatics. PET-MAD's energies favour large dipoles more than r²SCAN's do, so it probably exaggerates differences between layers. The slab's free faces can set its gap. The melt's height is fixed by an assumed volume for each oxide, which the added thickness mostly repeats.", "note": "This is one small glass. Its step scatters from glass to glass by 0.6 to 1.2 V, depending on the layer, so only the mean of many is a prediction. A state's shares are of its weight inside VASP's PAW spheres, and another division would give other shares.", "zero_of_the_shifts": "The blank only adds HfO₂ to HfO₂, which should shift nothing, yet its vacuum step lies 0.26 ± 0.05 V from that of the stack with no layer, for an unknown cause. So the zero of these shifts is unsure by about that much, and those from the blank were mostly more negative than the measured ones.", "threshold_shift_of_all_cells_V": {"mean": -0.417, "standard_error": 0.066, "cells": 128, "mean_from_the_stack_with_no_layer": -0.152}, "r2SCAN": {"vacuum_step_hafnia_less_silica_eV": -1.676, "slab_gap_eV": 3.858, "highest_filled_state_shares": {"O": 0.92, "Si": 0.0, "Hf": 0.06, "Gd": 0.01, "Y": 0.01}, "lowest_empty_state_shares": {"O": 0.15, "Si": 0.0, "Hf": 0.85, "Gd": 0.0, "Y": 0.0}, "threshold_shift_V": 0.032, "largest_force_left_eV_per_angstrom": 0.108, "dopants": {"Gd": {"effective_coordination_number": 4.73, "oxygen_bond_angstrom": 2.296, "share_of_its_oxygens_on_Si": 0.73, "share_of_its_oxygens_on_Hf": 0.27}, "Y": {"effective_coordination_number": 5.87, "oxygen_bond_angstrom": 2.3, "share_of_its_oxygens_on_Si": 0.57, "share_of_its_oxygens_on_Hf": 0.39}}, "Si_O_Si_bridges": 40, "oxygens_on_one_Si": 16, "O_O_bonds": 0}, "structure_from_the_learned_potentials": {"cell_angstrom": [10.5, 10.5, 29.0], "elements": "O Si Si O O Si Si O O Si O O Si O O O O O Si O O O O O O O O O Si O O Si O O O Si Si O O O Si O O O Si O O Si O O Si Si Si O Si O O O O Si O O Si Si Si O Si Si O O O O O O Hf O Hf Hf O O O O Hf Hf O Hf O O O O O O Hf Hf O O Hf Hf O O Hf O O Hf Hf O O O O Hf Hf O O Hf O O Hf O O O O O Hf O O Hf O Hf O Hf O O O O Hf O O O Hf O O O O Hf Gd O Y O O Gd O O Y Y Y O Y O O O O O O Y", "tags": "01110100000101101000111101010101000000001111011110100011100101011101100111221122212122111222121122112212222111121121112212121211122222121122112111111111111111111111", "positions_angstrom": [[0.079, 10.281, 7.585], [5.819, 2.354, 11.403], [6.545, 6.472, 10.269], [1.318, 3.886, 9.776], [1.404, 2.57, 7.381], [6.931, 3.663, 8.96], [5.028, 10.358, 6.949], [2.867, 2.865, 5.271], [10.083, 4.404, 7.605], [9.795, 4.608, 5.993], [2.537, 8.238, 8.353], [5.802, 2.959, 9.892], [1.362, 2.436, 5.76], [9.231, 9.341, 11.793], [4.11, 4.054, 15.681], [9.0, 10.304, 5.426], [5.814, 7.641, 9.387], [5.268, 10.115, 8.528], [1.043, 3.939, 8.181], [8.203, 4.44, 5.642], [8.717, 9.155, 9.14], [6.005, 6.134, 11.733], [10.015, 2.809, 11.705], [9.29, 2.376, 14.256], [4.459, 1.349, 6.646], [6.986, 8.745, 13.446], [0.972, 0.906, 5.369], [4.282, 8.885, 11.079], [0.024, 10.211, 5.948], [2.612, 5.066, 11.851], [4.045, 9.175, 6.416], [6.518, 1.089, 15.989], [6.815, 3.069, 7.425], [0.403, 8.743, 5.426], [2.076, 5.134, 7.786], [9.358, 0.05, 8.637], [3.682, 5.298, 8.008], [0.218, 3.483, 5.233], [10.279, 6.094, 5.543], [7.656, 1.917, 5.306], [0.402, 9.197, 11.615], [1.131, 0.033, 12.158], [6.778, 5.274, 9.172], [6.879, 2.697, 16.243], [0.621, 7.326, 6.166], [3.742, 5.291, 9.614], [6.568, 0.925, 14.334], [5.371, 9.139, 9.893], [6.738, 9.633, 10.751], [2.228, 7.192, 5.956], [1.851, 0.081, 13.665], [4.264, 2.882, 6.117], [7.805, 0.562, 6.171], [8.265, 0.832, 7.716], [8.862, 2.271, 10.73], [4.976, 1.028, 11.529], [8.392, 3.283, 9.566], [6.435, 10.212, 6.167], [4.238, 3.925, 7.374], [2.256, 5.129, 10.323], [4.31, 6.599, 7.254], [0.665, 8.974, 10.012], [3.308, 7.849, 6.965], [9.962, 3.49, 13.193], [1.152, 7.777, 9.033], [9.524, 0.983, 9.961], [7.058, 3.302, 5.854], [8.159, 8.848, 10.622], [1.46, 6.548, 10.066], [5.545, 3.432, 5.238], [0.199, 7.421, 7.751], [7.499, 2.074, 11.688], [9.746, 5.592, 17.873], [6.778, 5.262, 14.721], [4.206, 3.715, 22.241], [0.324, 3.718, 23.716], [5.373, 8.922, 19.549], [2.75, 6.18, 16.029], [5.621, 5.47, 21.759], [3.091, 5.465, 21.953], [2.765, 0.214, 23.764], [0.911, 3.716, 13.836], [6.869, 1.964, 23.342], [0.35, 5.56, 19.601], [8.343, 5.465, 21.954], [6.87, 8.964, 23.342], [7.332, 1.547, 18.791], [1.614, 3.664, 19.228], [4.051, 5.272, 18.001], [8.015, 7.213, 23.766], [5.574, 3.718, 23.714], [5.618, 1.968, 21.756], [2.968, 3.576, 17.714], [1.62, 8.962, 23.343], [8.85, 4.671, 13.136], [9.699, 3.692, 20.044], [1.62, 5.464, 23.344], [4.207, 7.215, 22.243], [7.177, 9.165, 18.873], [6.849, 3.844, 19.864], [1.62, 1.964, 23.342], [0.324, 0.218, 23.715], [2.205, 1.689, 17.123], [9.457, 3.715, 22.242], [9.456, 7.216, 22.242], [0.323, 7.219, 23.718], [0.369, 1.969, 21.758], [9.898, 1.868, 17.865], [9.702, 0.196, 20.064], [5.594, 5.296, 16.283], [5.432, 5.322, 19.559], [3.092, 8.964, 21.954], [1.269, 7.444, 16.184], [9.969, 7.331, 16.77], [8.015, 0.214, 23.764], [1.559, 7.133, 19.174], [8.508, 0.012, 18.347], [4.628, 6.911, 15.998], [2.765, 7.212, 23.766], [3.092, 1.967, 21.953], [6.735, 5.436, 17.941], [8.342, 8.966, 21.954], [3.595, 0.418, 17.936], [2.766, 3.714, 23.767], [1.674, 4.454, 16.488], [9.456, 0.216, 22.241], [4.024, 9.014, 18.152], [5.718, 2.183, 19.749], [4.626, 0.303, 19.987], [4.205, 0.216, 22.241], [5.573, 0.219, 23.714], [0.371, 5.469, 21.759], [8.342, 1.966, 21.952], [5.573, 7.218, 23.717], [0.646, 8.83, 19.649], [0.37, 8.968, 21.758], [9.758, 7.233, 20.186], [4.74, 7.137, 20.142], [6.87, 5.464, 23.343], [5.62, 8.968, 21.759], [4.328, 3.747, 20.188], [4.472, 2.242, 18.201], [8.016, 3.714, 23.766], [0.539, 1.904, 19.508], [8.622, 9.833, 14.359], [0.533, 10.486, 14.687], [5.214, 10.012, 12.969], [2.89, 6.021, 14.121], [9.981, 8.98, 17.945], [2.893, 7.368, 12.452], [1.742, 0.145, 19.287], [3.074, 9.467, 13.64], [0.719, 2.12, 15.527], [3.174, 3.781, 13.587], [7.614, 6.623, 13.264], [0.874, 7.938, 12.459], [7.186, 3.208, 14.007], [8.936, 7.779, 15.174], [2.455, 1.565, 14.036], [5.167, 0.438, 16.562], [8.011, 7.225, 10.76], [5.368, 3.317, 12.646], [7.894, 0.173, 16.36], [8.282, 3.674, 18.254]]}, "structure_after_r2SCAN": {"cell_angstrom": [10.5, 10.5, 29.0], "elements": "O Si Si O O Si Si O O Si O O Si O O O O O Si O O O O O O O O O Si O O Si O O O Si Si O O O Si O O O Si O O Si O O Si Si Si O Si O O O O Si O O Si Si Si O Si Si O O O O O O Hf O Hf Hf O O O O Hf Hf O Hf O O O O O O Hf Hf O O Hf Hf O O Hf O O Hf Hf O O O O Hf Hf O O Hf O O Hf O O O O O Hf O O Hf O Hf O Hf O O O O Hf O O O Hf O O O O Hf Gd O Y O O Gd O O Y Y Y O Y O O O O O O Y", "tags": "01110100000101101000111101010101000000001111011110100011100101011101100111221122212122111222121122112212222111121121112212121211122222121122112111111111111111111111", "positions_angstrom": [[0.079, 10.281, 7.585], [5.785, 2.292, 11.338], [6.532, 6.46, 10.21], [1.306, 3.878, 9.774], [1.404, 2.57, 7.381], [6.93, 3.66, 8.945], [5.028, 10.358, 6.949], [2.867, 2.865, 5.271], [10.083, 4.404, 7.605], [9.795, 4.608, 5.993], [2.537, 8.238, 8.353], [5.792, 2.95, 9.854], [1.362, 2.436, 5.76], [9.231, 9.316, 11.749], [4.184, 3.926, 15.635], [9.0, 10.304, 5.426], [5.823, 7.645, 9.341], [5.268, 10.115, 8.528], [1.043, 3.939, 8.181], [8.203, 4.44, 5.642], [8.721, 9.144, 9.111], [5.995, 6.093, 11.666], [10.024, 2.776, 11.682], [9.273, 2.289, 14.185], [4.459, 1.349, 6.646], [6.948, 8.68, 13.318], [0.972, 0.906, 5.369], [4.278, 8.834, 11.052], [0.024, 10.211, 5.948], [2.57, 5.018, 11.866], [4.045, 9.175, 6.416], [6.517, 0.983, 15.805], [6.815, 3.069, 7.425], [0.403, 8.743, 5.426], [2.076, 5.134, 7.786], [9.358, 0.05, 8.637], [3.682, 5.298, 8.008], [0.218, 3.483, 5.233], [10.279, 6.094, 5.543], [7.656, 1.917, 5.306], [0.407, 9.158, 11.596], [1.132, -0.01, 12.154], [6.77, 5.271, 9.112], [6.913, 2.567, 16.1], [0.621, 7.326, 6.166], [3.732, 5.286, 9.619], [6.593, 0.863, 14.154], [5.362, 9.132, 9.874], [6.74, 9.616, 10.716], [2.228, 7.192, 5.956], [1.864, 0.025, 13.653], [4.264, 2.882, 6.117], [7.805, 0.562, 6.171], [8.265, 0.832, 7.716], [8.858, 2.263, 10.708], [4.963, 0.951, 11.425], [8.393, 3.293, 9.559], [6.435, 10.212, 6.167], [4.238, 3.925, 7.374], [2.246, 5.111, 10.329], [4.31, 6.599, 7.254], [0.666, 8.959, 10.001], [3.308, 7.849, 6.965], [9.969, 3.435, 13.176], [1.158, 7.762, 9.029], [9.525, 0.973, 9.957], [7.058, 3.302, 5.854], [8.15, 8.823, 10.581], [1.458, 6.534, 10.064], [5.545, 3.432, 5.238], [0.199, 7.421, 7.751], [7.48, 2.044, 11.634], [9.735, 5.439, 17.554], [6.735, 5.202, 14.528], [4.296, 3.602, 21.889], [0.414, 3.605, 23.364], [5.38, 8.814, 19.218], [2.755, 6.313, 16.106], [5.711, 5.357, 21.406], [3.182, 5.352, 21.601], [2.856, 0.101, 23.412], [0.892, 3.654, 13.883], [6.96, 1.851, 22.99], [0.397, 5.376, 19.231], [8.433, 5.352, 21.602], [6.96, 8.851, 22.99], [7.388, 1.384, 18.566], [1.672, 3.607, 19.121], [4.119, 5.326, 17.812], [8.105, 7.101, 23.413], [5.665, 3.605, 23.362], [5.709, 1.855, 21.404], [3.101, 3.588, 17.666], [1.711, 8.85, 22.991], [8.873, 4.623, 13.108], [9.734, 3.588, 19.702], [1.71, 5.351, 22.992], [4.297, 7.102, 21.891], [7.19, 9.025, 18.594], [6.891, 3.716, 19.543], [1.71, 1.851, 22.99], [0.415, 0.105, 23.363], [2.083, 1.737, 17.236], [9.548, 3.602, 21.89], [9.547, 7.104, 21.89], [0.414, 7.107, 23.366], [0.46, 1.856, 21.406], [9.911, 1.763, 17.545], [9.789, 0.092, 19.733], [5.573, 5.319, 16.075], [5.551, 5.249, 19.281], [3.183, 8.851, 21.602], [1.208, 7.48, 15.88], [9.95, 7.203, 16.503], [8.106, 0.101, 23.412], [1.565, 6.982, 18.67], [8.535, -0.144, 18.1], [4.66, 6.969, 15.833], [2.855, 7.099, 23.414], [3.182, 1.854, 21.6], [6.791, 5.391, 17.672], [8.432, 8.853, 21.602], [3.58, 0.326, 17.709], [2.856, 3.601, 23.415], [1.782, 4.595, 16.568], [9.546, 0.103, 21.888], [3.974, 8.917, 17.875], [5.775, 2.069, 19.413], [4.659, 0.199, 19.654], [4.296, 0.103, 21.889], [5.664, 0.106, 23.362], [0.462, 5.357, 21.407], [8.433, 1.853, 21.6], [5.664, 7.105, 23.365], [0.688, 8.667, 19.298], [0.461, 8.855, 21.406], [9.854, 7.1, 19.855], [4.791, 7.046, 19.833], [6.961, 5.351, 22.991], [5.711, 8.855, 21.407], [4.375, 3.666, 19.81], [4.516, 2.117, 17.895], [8.106, 3.601, 23.414], [0.657, 1.769, 19.112], [8.61, 9.796, 14.164], [0.555, 10.41, 14.676], [5.19, 9.949, 12.909], [2.884, 5.936, 14.196], [9.967, 8.852, 17.661], [2.884, 7.285, 12.501], [1.792, -0.054, 19.009], [3.069, 9.406, 13.626], [0.659, 2.002, 15.487], [3.161, 3.754, 13.616], [7.648, 6.586, 13.162], [0.836, 7.889, 12.449], [7.164, 3.152, 13.885], [8.9, 7.668, 14.944], [2.471, 1.495, 14.058], [5.147, 0.31, 16.315], [8.009, 7.199, 10.706], [5.319, 3.236, 12.587], [7.868, 0.051, 16.173], [8.313, 3.549, 17.925]]}, "run_times": ["melt and quench of 2 cells with the learned potential PET-MAD, 64 runs (164 atoms): 2,762 to 4,802 s each on 4 vCPUs (AMD EPYC, Intel Xeon).", "r²SCAN relaxation in VASP, 128 runs (164 atoms): 996 to 7,577 s each on 16 vCPUs (AMD EPYC, Intel Xeon).", "HSE06 single point in VASP, 4 runs (164 atoms): 1,537 to 2,194 s each on 16 vCPUs (AMD EPYC, Intel Xeon)."]}